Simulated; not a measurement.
{"formula": "CoGe2", "space_group": "Cmce", "property": "surface energy and work function", "of": {"face": "(2 0 1)", "termination": "Ge, with Co2Ge2 at 0.36 Å beneath it as cut"}, "method": {"name": "r²SCAN on a slab", "program": "dft", "known_error": "In our r²SCAN tests, work functions were 0.2 eV too low on average and up to 0.7 (37 faces of 16 crystals), and five elements' mean surface energies within 21% of measurement; compounds' are untested."}, "notes": ["The slab has no spin, so any moment that Co would take up at the face is left out.", "The surface stress is rough: in our test on one face of a metal, it went from 0.8 to 1.9 N/m with the mesh and the thickness.", "The cut breaks 18.4 Co–Ge (2.44 to 2.46 Å), 16.1 Ge–Ge (2.51 to 2.80 Å) and 2.3 Co–Co (2.53 Å) bonds per nm², for the two new faces together.", "The slab is bare and stoichiometric. A learned potential (PET-OMat) chose its cut and starting positions, from which r²SCAN relaxed it. A reconstruction may have been missed, and no other thickness was tried.", "The remaining notes are on the crystal's structure and ground state.", "r²SCAN puts the magnetic metals Cr, Fe and Co too low in energy beside many of their compounds, so one that has been made can seem unstable, most of all where that element is among its competing phases."], "values": {"surface_energy_J_per_m2": 1.21, "work_function_eV": 4.77, "tensile_surface_stress_averaged_over_directions_N_per_m": 2.1, "outer_atoms_move_out_from_slab_middle_A": {"Ge": -0.07}}, "structure": {"cell": {"a": 10.793, "b": 5.6, "c": 5.607}, "sites": [["Co", "8d", 0.117, 0, 0], ["Ge", "8e", 0.25, 0.2481, 0.25], ["Ge", "8f", 0, 0.1585, 0.3415]], "relaxed_in": "r²SCAN", "starting_structure": "a calculated one from the Materials Project", "slab": {"atoms": 36, "thickness_A": 11.7, "surface_cell": {"a": 5.6, "b": 8.27, "gamma": 109.8}}}, "ground_state": {"method": "r²SCAN", "program": "dft", "energy_above_hull_meV_per_atom": 60, "magnetic_order": "none"}, "run_times": {"this_property": ["The learned potential PET-OMat, first guess at the structure, which DFT may not use (12 atoms): 8 s on 4 vCPUs (AMD EPYC).", "The learned potential PET-OMat, screening and relaxations of candidate slabs, 4 runs (at most 112 atoms): from 48 s (1 face) to 3.1 min (14 faces) on 16 vCPUs (AMD EPYC), summing to 5.7 min.", "r²SCAN relaxation in a fixed cell, 4 runs (cell with vacuum): from 48 s (24 atoms, 49 k-points, 5 steps) to 77 s (24 atoms, 42 k-points, 6 steps) on 16 vCPUs (AMD EPYC), summing to 4.1 min.", "r²SCAN single point, 8 runs: from 17 s (12 atoms, 1,200 k-points) to 85 s (36 atoms, 90 k-points, cell with vacuum) on 16 vCPUs (AMD EPYC), summing to 6.6 min.", "Together these used 4.4 vCPU-hours.", "These runs were for 4 cuts of its faces together."]}}